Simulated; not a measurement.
{"formula": "La3HfN4", "space_group": "Pmn2_1", "property": "magnetic ground state among collinear orders", "method": {"name": "r²SCAN", "program": "dft", "known_error": "On metals with no moment on V to Ni or in an f shell in our tests, it told rightly whether a magnet has a net moment or is an antiferromagnet in 4 of 7, gave moments to 7 of 18 that have no magnetic order, and made weak magnets' moments several times too large. Its competing phases and elements may have used any of our builds. Put on one zero, their energies agreed within 0.13 meV per atom in nine of ten, but about one magnetic run in fifty ended in another state."}, "notes": ["The moments are spins alone, and a site's is that within a sphere whose radius is about 0.4 of its atom's shortest bond.", "A label such as La1 counts that element's sites, in the structure's order.", "The values with spin–orbit coupling rest on a further run, with no atom moved and the spins started along c. All the others leave it out.", "The polarisation is averaged over about 0.1 eV."], "caution": "Some of these results are doubtful; see the notes after them.", "structure": {"cell": {"a": 8.047, "b": 6.905, "c": 5.696}, "sites": [["La", "2a", 0, 0.1679, 0], ["La", "4b", 0.2481, 0.6665, 0.005], ["Hf", "2a", 0, 0.8356, 0.5245], ["N", "2a", 0, 0.1331, 0.4413], ["N", "2a", 0, 0.8452, 0.8832], ["N", "4b", 0.2165, 0.6894, 0.4408]], "relaxed_in": "r²SCAN", "starting_structure": "a calculated one from the Alexandria database"}, "values": {"magnetic_order": "ferromagnetic", "kind_of_order_is_decided_in_this_method": false, "net_moment_μB_per_formula_unit": 0.8, "magnetisation_T": 0.059, "site_moments_μB": {"La1": 0.04, "La2": 0.05}, "spin_polarisation_at_fermi_level_percent": 26, "with_spin_orbit": {"net_spin_moment_μB_per_formula_unit": 0.78}, "without_it_on_the_same_k_points": {"net_spin_moment_μB_per_formula_unit": 0.78}, "list_of_orders": [{"order": "parallel spins", "energy_meV_per_magnetic_atom": -12.1}, {"order": "no moments", "energy_meV_per_magnetic_atom": 0}]}, "ground_state": {"method": "r²SCAN", "program": "dft", "energy_above_hull_meV_per_atom": 77}, "notes_on_the_results": {"notes": ["By their coarse meshes of k-points, the list's energies can be several meV off.", "The magnetic order is undecided, since a rougher run with opposed spins, which are slight within the atomic spheres, ended near or below parallel spins and wasn't followed up. The values are for the lowest of the other states. The pairs that N bridges at over 140° are La–N–La at 5.70 Å (168°). DFT often gives a metal weak moments that the real one lacks, so this one's may not be real.", "No state is clearly lower than this one, of those found from nine collinear starts. The list's distances and energies, per La, are from rougher runs with fewer k-points, on the structure relaxed from parallel spins. With the two compared states relaxed and with the full k-points, the best other state lies 16.0 meV per La higher. Most of the moment lies outside the spheres of the atoms that count as magnetic, so these energies aren't couplings between those atoms' spins. One rougher run, whose opposed spins are slight within the atomic spheres, ended 1.1 meV per La above parallel spins, and isn't counted among the other states. So parallel spins may lead by less or not at all."]}}